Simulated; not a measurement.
{"formula": "PbAuF4", "space_group": "P-1", "property": "effective masses", "method": {"name": "r²SCAN+rVV10 without spin–orbit coupling or phonons, as the bare bands' conductivity masses, averaged over each edge's carriers at 300 K", "program": "The DFT code and BoltzTraP2 26.3.1", "known_error": "In our tests against HSE06 with spin–orbit coupling, r²SCAN's mean masses were 8% off for the electrons of 12 semiconductors and 13% off for the holes of nine, which were mostly too light."}, "notes": ["A carrier's mass is the harmonic mean over directions.", "The distance to the next band is the least at one k-point, among the states within 0.1 eV of the edge.", "Spin–orbit coupling on its heavy atoms can change the masses markedly.", "Coordinates of k are in the reciprocal axes of the conventional cell.", "The remaining notes are on the crystal's structure and ground state.", "In our tests on compounds of Rh, Ir, Pd, Pt or Au with oxygen or a halogen, the gap in r²SCAN+rVV10 was typically 30 to 50% narrower than HSE06's, which may itself be too wide."], "caution": "The crystal's structure or ground state is in some doubt; see the notes after the results.", "structure": {"cell": {"a": 4.395, "b": 6.888, "c": 7.069, "alpha": 68.15, "beta": 74.3, "gamma": 78.77}, "sites": [["Pb", "2i", -0.1105, 0.348, 0.3504], ["Au", "2i", 0.3403, 0.0365, 0.8655], ["F", "2i", 0.0734, 0.0763, 0.6488], ["F", "2i", 0.1207, 0.2945, 0.9167], ["F", "2i", 0.3006, 0.501, 0.3869], ["F", "2i", 0.5333, 0.7814, 0.8074]], "relaxed_in": "r²SCAN+rVV10", "starting_structure": "a calculated one from the Alexandria database"}, "values": {"electron_mass_mₑ": 1.7, "electron_masses_by_direction_mₑ": {"at 15° from [1−11]": 0.69, "at 7° from b": 4.0, "at 27° from [10−1]": 27}, "electron_density_of_states_mass_mₑ": 4.5, "effective_density_of_conduction_states_at_300_K_per_cm3": 2.4e+20, "conduction_bottom_at": "zone-boundary point k = (0.5, 0, 0)", "distance_to_the_next_conduction_band_eV": 2.05, "hole_mass_mₑ": 2.1, "hole_masses_by_direction_mₑ": {"at 14° from [101]": 1.1, "at 8° from the normal to the ac plane": 3.0, "at 15° from [10−1]": 5.5}, "hole_density_of_states_mass_mₑ": 2.4, "effective_density_of_valence_states_at_300_K_per_cm3": 9.5e+19, "valence_top_at": "zone-boundary point k = (0.5, 0, 0)", "distance_to_the_next_valence_band_eV": 0.17}, "ground_state": {"method": "r²SCAN+rVV10", "program": "dft", "energy_above_hull_meV_per_atom": 18, "magnetic_order": "none"}, "notes_on_the_results": {"notes": ["The remaining notes are on the crystal's structure and ground state.", "The crystal's relaxation moved far from the starting structure.", "The crystal's strongest bonds, judged by their lengths, formed layers before its relaxation, and now form a three-dimensional network.", "Started from a learned potential's guess instead, DFT relaxes the crystal into another form, with space group P-1 and 15.81 Å³ per atom, which is 13 meV per atom lower, and which the energy above the hull doesn't count."]}, "run_times": {"this_property": ["r²SCAN+rVV10 single point with band energies, 5 runs (12 atoms, 60 k-points): from 5 s (bands at 266 k-points) to 18 s (bands at 305 k-points) on 16 vCPUs, summing to 61 s.", "BoltzTraP2, band interpolation and Boltzmann transport (12 atoms, 3 bands, 685 irreducible k-points): 10 s on 4 vCPUs (Intel Xeon).", "Together these used 17 vCPU-minutes."]}}